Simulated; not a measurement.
{"formula": "YWC2", "space_group": "Pnma", "property": "Bader charges", "method": {"name": "r²SCAN, with Bader's analysis of the density", "program": "our DFT code", "known_error": "In our tests on over 100 crystals, our DFT code's and VASP's mean charges of an element differed by 0.01 e in the median, and by about 0.3 e at most, in perchlorates, where our DFT code's match a calculation with all the electrons."}, "notes": ["Sites are numbered by element in the order of the structure's list, and are given only where an element's atoms differ by 0.05 e or more.", "A Bader charge is not an oxidation state: in a salt it's usually smaller, and in an alloy it also counts how the atoms share the space.", "Our own script averages the atoms' charges, and gives any maximum of the density on a bond between two like atoms of a non-metal or metalloid to those atoms.", "Electrons between the atoms, as in an electride, count as an atom's unless the density has a maximum there.", "The values leave out spin–orbit coupling."], "values": {"mean_charges_e": {"Y": 1.82, "W": 1.6, "C": -1.71}, "charges_of_unlike_sites_e": {"C1": -1.68, "C2": -1.74}, "mean_basin_volumes_Å3": {"Y": 12.8, "W": 13.0, "C": 13.2}}, "structure": {"cell": {"a": 5.72, "b": 3.38, "c": 10.775}, "sites": [["Y", "4c", 0.0867, 0.25, 0.1372], ["W", "4c", 0.4026, 0.25, 0.8887], ["C", "4c", 0.159, 0.25, 0.7527], ["C", "4c", 0.2204, 0.25, 0.4824]], "relaxed_in": "r²SCAN", "starting_structure": "a calculated one from the Materials Project"}, "ground_state": {"method": "r²SCAN", "program": "our DFT code", "energy_above_hull_meV_per_atom": 6, "magnetic_order": "none"}, "run_times": {"this_property": ["Our DFT code, r²SCAN single point with Bader charges (16 atoms, 448 k-points): 17 s on 16 vCPUs (AMD EPYC)."]}}